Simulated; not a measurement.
{"formula": "YHfCu2Sn2", "space_group": "P-3m1", "property": "orbital make-up of the electronic states", "method": {"name": "r²SCAN, with Löwdin's projections of the states", "program": "our DFT code", "known_error": "In our tests on 61 crystals, our DFT code and VASP agreed within 0.05 eV on a centre and 1 point on a share nine times in ten, but another choice of orbitals often changes a share by 10 to 60% of itself, and typically moves a centre by 0.1 eV, or by 0.3 for an early metal's d and 0.7 for a metal's p."}, "notes": ["Our DFT code projects the states on free atoms' orbitals, made orthogonal by Löwdin's method, and our own script averages over energy, so counts and shares are approximate.", "A shell's centre is the mean energy of the middle 80% of its filled states, over all its element's atoms, and its marks are the means around their 10% and 90% points. Its count includes its share of the bonds, so a formally empty shell has one too.", "Energies are from the Fermi level, and states are counted down to −12 eV, or −17 for Y 4d, Hf 5d, Sn 5s and Sn 5p. A shell may have gaps between its marks, so its centre is a mean and needn't be a level. Weight in a distant band can pull a mark far out, and the centre too.", "Densities of states are of both spins, and are converged to about 5%, except beside narrow peaks and in dips. Those at the Fermi level are averaged over about 0.1 eV, so beside a steep edge they take in its tail.", "The rest of the states lies in shells that aren't named, such as most elements' outer s, or in no orbital, as between the atoms. Most metals' empty p shells aren't projected on, so their neighbours' counts and shares take in part of that weight.", "The d shell of Y is wide enough to take in part of the neighbours' states, so its weight in the filled states and at the Fermi level can be too high.", "These states are calculated without spin–orbit coupling, which would split Hf 5d and Sn 5p."], "caution": "The crystal's structure or ground state is in some doubt; see the notes after the results.", "structure": {"cell": {"a": 4.436, "c": 7.096}, "sites": [["Y", "1a", 0, 0, 0], ["Hf", "1b", 0, 0, 0.5], ["Cu", "2d", "1/3", "2/3", 0.3351], ["Sn", "2d", "1/3", "2/3", 0.7432]], "relaxed_in": "r²SCAN", "starting_structure": "a calculated one from the Open Quantum Materials Database"}, "values": {"filled_shells": {"Y 4d": {"electrons_per_atom": 2.2, "centre_eV": -2.23, "lower_mark_eV": -6.7, "upper_mark_eV": -0.4}, "Hf 5d": {"electrons_per_atom": 3.2, "centre_eV": -2.58, "lower_mark_eV": -6.5, "upper_mark_eV": -0.4}, "Cu 3d": {"electrons_per_atom": 9.7, "centre_eV": -3.58, "lower_mark_eV": -4.3, "upper_mark_eV": -2.6}, "Sn 5s": {"electrons_per_atom": 1.3, "centre_eV": -8.16, "lower_mark_eV": -9.6, "upper_mark_eV": -4.0}, "Sn 5p": {"electrons_per_atom": 3.3, "centre_eV": -3.03, "lower_mark_eV": -5.4, "upper_mark_eV": -1.0}}, "states_at_the_fermi_level_per_eV_per_atom": 0.32, "mean_states_per_eV_per_atom_in_ranges_from_the_fermi_level": {"−1.5 to 0 eV": 0.43, "−0.3 to 0 eV": 0.35, "0 to 0.3 eV": 0.32, "0 to 1.5 eV": 0.37}, "shares_at_the_fermi_level_percent": {"Hf 5d": 44, "Y 4d": 25, "Sn 5p": 15, "Cu 3d": 7, "Sn 5s": 1, "the rest": 9}, "states_at_the_fermi_level_per_eV_per_atom_of_its_element": {"Y 4d": 0.47, "Hf 5d": 0.85, "Cu 3d": 0.068, "Sn 5s": 0.005, "Sn 5p": 0.15}}, "ground_state": {"method": "r²SCAN", "program": "our DFT code", "energy_above_hull_meV_per_atom": 5, "magnetic_order": "none"}, "notes_on_the_results": {"notes": ["Within 1.5 eV of the Fermi level the density of states, per eV and atom and averaged over about 0.1 eV, is highest (0.75) at the upper end of that range. Within 1.5 eV of the Fermi level it is lowest (0.28) at +0.95 eV.", "The remaining notes are on the crystal's structure and ground state.", "The crystal's relaxation moved far from the starting structure.", "The crystal's relaxation began in space group P3m1 with 6 atoms in the primitive cell, and ended within 0.03 Å of the higher symmetry of space group P-3m1."]}, "run_times": {"this_property": ["Our DFT code, r²SCAN single point with density of states (6 atoms, 405 k-points, 2,890-point k-mesh for the density of states): 19 s on 16 vCPUs (Intel Xeon)."]}}